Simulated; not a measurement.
{"series": "CHCHCCH* → CHCCH* + CH*, on the clean faces of conductors", "what_changes": "the face", "about": "These values are gathered from the members' own records, and the series may have further members that aren't given here. A pair of members is compared in the methods that have both. The methods disagree on it if two put it in opposite orders, each by more than any stated margin, and it's otherwise too close to tell if one is within that margin. Signs are counted likewise. A percentage is null where the mean size is within the margin. Agreement between methods doesn't show that they're right.", "quantities": [{"quantity": "the reaction's energy, in eV", "methods_and_checks": ["Plane-wave PAW DFT. rev-vdW-DF2 made the structures and vibrations, from starts that learned potentials proposed, and r²SCAN+rVV10, optB88-vdW and RPBE are single points on those structures. optB88-vdW is close kin to rev-vdW-DF2, so their agreement shows little, and RPBE has no dispersion, so it binds large fragments too weakly. A star marks what is adsorbed. Each fragment is alone in its cell on a clean face, where a film that grows is crowded and rough. Energies are electronic, with no zero-point energy unless they say so. Against 9 binding energies of H, O and small molecules on Ru, Rh and Ir, derived from measurements, the mean absolute error was 0.33 eV (29% of the mean size) in rev-vdW-DF2, 0.49 (43%) in r²SCAN+rVV10, 0.33 (29%) in optB88-vdW and 0.29 (25%) in RPBE. In rev-vdW-DF2, all of them were too strong. RPBE's error is mostly that of NH₃ and two alkanes, which it binds too weakly or not at all. In rev-vdW-DF2, 7 differences between them of over 0.2 eV (0.61 on average) were 25% off, and 100% had the right sign. So rev-vdW-DF2 missed our pass mark (0.2 eV and 25%, with differences under 50% off and 85% right in sign). Trends between faces are barely tested. No measured case had a halogen, a precursor or a large ligand, or was on Mo or a compound."], "members": [{"member": "hexagonal MoSi₂(10-11)", "rev-vdW-DF2": 0.08, "r²SCAN+rVV10": 0.04, "optB88-vdW": 0.12, "RPBE": 0.07}, {"member": "tetragonal MoSi₂(110)", "rev-vdW-DF2": -0.42, "r²SCAN+rVV10": -0.57, "optB88-vdW": -0.49, "RPBE": -0.4}], "agreement": {"margin": 0.05, "all methods but RPBE": {"on_each_member's_sign": {"agree": 1, "disagree": 0, "too_close_to_tell": 1}, "on_each_pair's_order": {"agree": 1, "disagree": 0}}, "all methods": {"on_each_member's_sign": {"agree": 1, "disagree": 0, "too_close_to_tell": 1}, "on_each_pair's_order": {"agree": 1, "disagree": 0}}, "r²SCAN+rVV10 against rev-vdW-DF2": {"on_each_member's_sign": {"agree": 1, "disagree": 0, "too_close_to_tell": 1}, "on_each_pair's_order": {"agree": 1, "disagree": 0}, "mean_difference": -0.095, "mean_absolute_difference_as_percent_of_the_mean_size": 38.0, "mean_absolute_difference_in_changes_between_members_as_percent_of_their_mean_size": 22.0}, "optB88-vdW against rev-vdW-DF2": {"on_each_member's_sign": {"agree": 2, "disagree": 0}, "on_each_pair's_order": {"agree": 1, "disagree": 0}, "mean_difference": -0.015, "mean_absolute_difference_as_percent_of_the_mean_size": 22.0, "mean_absolute_difference_in_changes_between_members_as_percent_of_their_mean_size": 22.0}, "RPBE against rev-vdW-DF2": {"on_each_member's_sign": {"agree": 2, "disagree": 0}, "on_each_pair's_order": {"agree": 1, "disagree": 0}, "mean_difference": 0.005, "mean_absolute_difference_as_percent_of_the_mean_size": 6.0, "mean_absolute_difference_in_changes_between_members_as_percent_of_their_mean_size": 6.0}}}, {"quantity": "the barrier, as the rise from the reactants to the highest of them, the top and the products, in eV", "methods_and_checks": ["Plane-wave PAW DFT. rev-vdW-DF2 made the structures and vibrations, from starts that learned potentials proposed, and r²SCAN+rVV10, optB88-vdW and RPBE are single points on those structures. optB88-vdW is close kin to rev-vdW-DF2, so their agreement shows little, and RPBE has no dispersion, so it binds large fragments too weakly. A star marks what is adsorbed. Each fragment is alone in its cell on a clean face, where a film that grows is crowded and rough. Energies are electronic, with no zero-point energy unless they say so. Against 15 barriers of small molecules on Ru, Rh, Ir and NiAl, derived from measurements (three are those of functionals that match molecular beams, one of them RPBE), the mean absolute error was 0.41 eV (46% of the mean size) in rev-vdW-DF2, 0.50 (55%) in r²SCAN+rVV10, 0.35 (39%) in optB88-vdW and 0.16 (18%) in RPBE. On average rev-vdW-DF2 put the 7 from the gas 0.56 eV (77%) too low, the 5 splittings on the surface 0.29 eV (31%) too low and the 3 recombinations 0.28 eV (22%) too high. In rev-vdW-DF2, 29 differences between them of over 0.2 eV (0.87 on average) were 58% off, and 86% had the right sign. So rev-vdW-DF2 missed our pass mark (0.2 eV and 25%, with differences under 50% off and 85% right in sign). RPBE met it. Trends between faces are barely tested. No measured case had a halogen, a precursor or a large ligand, or was on Mo or a silicide."], "members": [{"member": "hexagonal MoSi₂(10-11)", "rev-vdW-DF2": 1.56, "r²SCAN+rVV10": 1.62, "optB88-vdW": 1.57, "RPBE": 1.47}, {"member": "tetragonal MoSi₂(110)", "rev-vdW-DF2": 1.51, "r²SCAN+rVV10": 1.56, "optB88-vdW": 1.55, "RPBE": 1.55}], "agreement": {"margin": 0.05, "all methods but RPBE": {"on_each_member's_sign": {"agree": 2, "disagree": 0}, "on_each_pair's_order": {"agree": 0, "disagree": 0, "too_close_to_tell": 1}}, "all methods": {"on_each_member's_sign": {"agree": 2, "disagree": 0}, "on_each_pair's_order": {"agree": 0, "disagree": 1}}, "r²SCAN+rVV10 against rev-vdW-DF2": {"on_each_member's_sign": {"agree": 2, "disagree": 0}, "on_each_pair's_order": {"agree": 0, "disagree": 0, "too_close_to_tell": 1}, "mean_difference": 0.055, "mean_absolute_difference_as_percent_of_the_mean_size": 3.6, "mean_absolute_difference_in_changes_between_members_as_percent_of_their_mean_size": 20.0}, "optB88-vdW against rev-vdW-DF2": {"on_each_member's_sign": {"agree": 2, "disagree": 0}, "on_each_pair's_order": {"agree": 0, "disagree": 0, "too_close_to_tell": 1}, "mean_difference": 0.025, "mean_absolute_difference_as_percent_of_the_mean_size": 1.6, "mean_absolute_difference_in_changes_between_members_as_percent_of_their_mean_size": 60.0}, "RPBE against rev-vdW-DF2": {"on_each_member's_sign": {"agree": 2, "disagree": 0}, "on_each_pair's_order": {"agree": 0, "disagree": 0, "too_close_to_tell": 1}, "mean_difference": -0.025, "mean_absolute_difference_as_percent_of_the_mean_size": 4.2, "mean_absolute_difference_in_changes_between_members_as_percent_of_their_mean_size": 260.0}}}]}